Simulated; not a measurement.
{"fragment": "SiH2Cl2", "formula": "SiH2Cl2", "covered_by": "Ru*, 16 in the cell, or 16.5 a nm²", "face": "CsCl-type RuSi(110)", "about": "Part of a network of reactions for the thermal atomic layer deposition of RuSi on itself. The slab was cut from the crystal at rev-vdW-DF2's lattice (a = 2.931 Å), and is 6.3 Å thick, with its lowest 50% of atoms held and Ru and Si outermost. In rev-vdW-DF2 it had the lowest surface energy of 8 endings of 5 low-index faces that aren't polar, each in its smallest cell, at chemical potentials midway between those of the film's equilibria with its two neighbouring solids. In rev-vdW-DF2's tests of this slab with Cl, CO and an adatom, a finer k-mesh than the energies' moved an energy of adsorption by up to 0.03 eV (1.5%), a wider cell (where the site was the same) by 0.02 eV (1.1%), and more held layers by 0.04 eV (2.2%), where the percentages are of those energies' mean size. The film is taken to be this form of the crystal, though it may grow in another, or be amorphous.", "method": "Plane-wave PAW DFT in our DFT code. rev-vdW-DF2 made the structures and vibrations, from starts that learned potentials proposed, and r²SCAN+rVV10, optB88-vdW and RPBE are single points on those structures. optB88-vdW is close kin to rev-vdW-DF2, so their agreement shows little. RPBE has no dispersion, so it binds large fragments too weakly, to the slab and to each other. A star marks what is adsorbed. Energies are electronic, with no zero-point energy unless they say so. PET-MAD ran with D3 dispersion. The slab is Ru32Si32, with its lowest 32 atoms held, in a cell of 0.97 nm² by 27.5 Å, with a dipole correction. Its k-mesh is 2×2 shifted for structures and 3×3 for energies, which are extrapolated from a Gaussian smearing of 0.2 eV. Each energy had a search for lower electronic states. rev-vdW-DF2's also tested for a magnet, and the other methods have spin only where it found one. But r²SCAN+rVV10, which favours magnets, was tried with spin on this layer in any case. In a bond or a structure the slab's atoms are marked (s) and the layer's (l), and z is from the slab's highest atom under the layer alone. Atoms count as bonded within 1.22 times the sum of their covalent radii plus 0.1 Å, and hollows of different stacking aren't told apart. Wavenumbers are with the slab held still, so by the reduced mass the stretch of a bond to one of its atoms is too low, by up to about half where that atom is much the lighter. The layer is held still too, so the stretch of a heavy atom's bond to one of its light atoms can be several times too low. The layer serves as the surface. Its atoms stay near their places in the lowest arrangement found in which all touch the slab, and none of the slab's moves by over about 1.8 Å. Each energy is taken against that layer alone. Whatever the equation names is added to the whole layer. Whether such a layer would form, or last at a process's temperature, isn't tested here.", "the_layer_alone_in_rev-vdW-DF2": {"copies_by_their_bonds": {"Ru to 2 Ru and 2 Si": 8, "Ru to 2 Ru": 8}, "contacts_of_bonding_length_between_copies": {"Ru–Ru": 44}}, "known_errors": ["Against 9 binding energies of H, O and small molecules on Ru, Rh and Ir, derived from measurements, the mean absolute error was 0.33 eV (29% of the mean size) in rev-vdW-DF2, 0.49 (43%) in r²SCAN+rVV10, 0.33 (29%) in optB88-vdW and 0.29 (25%) in RPBE. In rev-vdW-DF2, all of them were too strong. RPBE's error is mostly that of NH₃ and two alkanes, which it binds too weakly or not at all. In rev-vdW-DF2, 7 differences between them of over 0.2 eV (0.61 on average) were 25% off, and 100% had the right sign. So rev-vdW-DF2 missed our pass mark (0.2 eV and 25%, with differences under 50% off and 85% right in sign). Trends between faces are barely tested. No measured case had a halogen, a precursor or a large ligand, or was on Mo or a compound.", "That check is of clean faces. Among spectators only two values were checked, water's binding among O on Ru and CO's barrier to burning among O on Rh (with 0.44 of a layer, against the measured 0.5), and the mean absolute error was 0.18 eV (20% of the mean size) in rev-vdW-DF2, 0.33 (37%) in r²SCAN+rVV10, 0.18 (21%) in optB88-vdW and 0.27 (30%) in RPBE. These are too few for a pass.", "A lower arrangement may exist. A fragment that is no step's reactant has seldom had such a start.", "Of 161 random states and tops on covered faces, a search twice as long from another seed found one lower by over 0.1 eV for 29 (18%), by 1.12 eV at most, and only a higher one for 25. It found one for 1 of the 2 that had none.", "In 14 random cases with no spin in the narrower cells, VASP's r²SCAN+rVV10 gave the saddles' heights over their two ends within 0.008 eV of this program's on average (1.0% of their mean size), and 0.04 eV at worst."], "search": "The learned potential PET-MAD relaxed 112 starts, and then 64 changes to the lowest. The starts brought the free molecule down onto the layer, so a lower form may lie behind a barrier. Another learned potential relaxed the lowest again, with more starts. DFT relaxed 5 of the proposed structures.", "reaction": "SiH2Cl2(g) → SiH2Cl2*", "its_energy_eV": {"covered": {"rev-vdW-DF2": -0.77, "r²SCAN+rVV10": -1.17, "optB88-vdW": -0.78, "RPBE": 0.27, "range": "1.44 eV, 193% of their mean size (0.40 eV without RPBE)", "signs": "differ, but only by RPBE's"}, "clean": {"rev-vdW-DF2": -1.69, "r²SCAN+rVV10": -1.89, "optB88-vdW": -1.51, "RPBE": -0.79}}, "rise_from_the_clean_face_eV": {"rev-vdW-DF2": 0.92, "r²SCAN+rVV10": 0.72, "optB88-vdW": 0.74, "RPBE": 1.05, "range": "0.33 eV, 38% of their mean size (0.20 eV without RPBE)", "signs": "agree"}, "in_rev-vdW-DF2": {"bonded": "Cl to 1 Ru (×2)", "bonded_on_the_clean_face": "Si to 2 Ru; H to 1 Ru (×2)", "bonds_to_the_slab_Å": {"Cl1–Ru(l)": [2.53], "Cl5–Ru(l)": [2.53]}, "own_bonds_Å": {"Cl1–Si2": 2.09, "Si2–H3": 1.48, "Si2–H4": 1.49, "Si2–Cl5": 2.09}, "bader_charge_e": 0.04, "bader_charges_e": {"Cl1": -0.7, "Si2": 2.68, "H3": -0.62, "H4": -0.63, "Cl5": -0.7}, "work_function_eV": {"the_layer_alone": 5.37, "with_it": 4.25}, "wavenumbers_cm-1": "38 45 53 90 132 132 167 460 498 518 636 778 844 2155 2198", "structure_Å": "Cl1 0.00 0.00 4.89; Si2 1.87 0.74 5.45; H3 2.94 -0.02 4.75; H4 1.89 0.72 6.93; Cl5 1.95 2.75 4.89; Ru(l) 0.26 0.31 2.40; Ru(l) 1.74 2.40 2.40"}, "notes": ["SiH2Cl2* is bound differently on the clean face (Si to 2 Ru; H to 1 Ru (×2)), so the two faces' values are of unlike states."], "doubts": ["Some of these results are doubtful; see the notes after them."], "notes_on_the_results": {"doubts": ["SiH2Cl2* had the program's warning on its electronic state: changed order.", "In rev-vdW-DF2 2 of 5 starts of SiH2Cl2* didn't stay as they were. The lowest of those became SiH* + 2 Cl* + H*, 3.97 eV below the given state, which may be short-lived.", "On PET-MAD 101 of 112 starts of SiH2Cl2* broke up, so it may split as it lands. Its state is only the lowest that stayed whole.", "In rev-vdW-DF2 1 of 2 starts of SiH2Cl2* on the clean face didn't stay as they were. The lowest of those became SiHCl2* + H*, 0.47 eV above the given state, which may be short-lived.", "On PET-MAD 55 of 112 starts of SiH2Cl2* on the clean face broke up, so it may split as it lands. Its state is only the lowest that stayed whole.", "The layer alone has a moment in r²SCAN+rVV10 that differs from rev-vdW-DF2's by over 2 μB, so that energy may include the slab's own magnetism.", "The layer alone had the program's warning on its electronic state: lower energy magnetic state, saddle point, unconfirmed state."]}, "run_times": ["a search for a fragment's layers with the learned potential PET-MAD (84 atoms): 1,444 s on 16 vCPUs (AMD EPYC).", "anneals by molecular dynamics, and relaxations with a learned potential, and not DFT (80 atoms): 125 s on one shared H100.", "relaxations with a learned potential, and not DFT, 2 runs (80 to 85 atoms): 1 to 25 s each on one shared H100.", "rev-vdW-DF2 relaxation of a slab in our DFT code, 9 runs (80 to 85 atoms): 155 to 1,588 s each on 16 vCPUs (AMD EPYC, Intel Xeon).", "rev-vdW-DF2 single point on a slab in our DFT code, with a search for lower electronic states, 4 runs (80 to 85 atoms): 50 to 1,043 s each on 16 vCPUs (AMD EPYC, Intel Xeon).", "a search for a fragment's poses with the learned potential PET-MAD (85 atoms): 746 s on 16 vCPUs (AMD EPYC).", "r²SCAN+rVV10 single point on a slab in our DFT code, with a search for lower electronic states, 4 runs (80 to 85 atoms): 248 to 2,840 s each on 16 vCPUs (AMD EPYC, Intel Xeon).", "optB88-vdW single point on a slab in our DFT code, with a search for lower electronic states, 2 runs (80 to 85 atoms): 44 to 60 s each on 16 vCPUs (AMD EPYC).", "RPBE single point on a slab in our DFT code, with a search for lower electronic states, 2 runs (80 to 85 atoms): 41 to 128 s each on 16 vCPUs (AMD EPYC, Intel Xeon).", "rev-vdW-DF2 force constants of an adsorbate by finite differences in our DFT code (85 atoms): 429 s on 16 vCPUs (AMD EPYC)."]}